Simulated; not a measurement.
{"formula": "SiC", "space_group": "P3m1", "property": "phonon spectrum", "method": {"name": "harmonic phonons by finite displacements in r²SCAN", "program": "The DFT code for the forces and phonopy 4.13 for the interpolation, with our own scripts for the force constants and sums", "known_error": "In our tests of r²SCAN on insulators without moments, the highest optical frequency at Γ, without any longitudinal shift, was typically 1.3% from the measured one (91 crystals) and the entropy at 298 K 1.2% (62), with nine in ten within about 6 and 4%, but one soft polar mode was 30% too low."}, "notes": ["The force constants are from frozen waves at 8 distinct wavevectors, on a superlattice that is at least 10 Å across.", "The LO–TO splitting is from Born charges and ε∞ found by perturbation theory with r²SCAN.", "The optical frequencies at Γ are without the shift of the longitudinal modes.", "The sums over the modes are given whether or not the crystal survives to each temperature, and leave out anharmonicity and thermal expansion.", "An instability between the calculated wavevectors could be missed, as could a weak one to a uniform strain.", "The Debye temperature is that of a Debye spectrum with the same mean frequency, and can lie far from the usual one, which rests on the sound waves.", "The dispersion's lines are in the reciprocal axes of the conventional cell, and run from Γ up to the wave that doubles the primitive cell. A point with * is interpolated, which is least sure for the lowest branches, and can make a real mode imaginary. At ζ = 0 the longitudinal modes have their shift for that direction. Only the lowest and the highest modes are listed, and … stands for the rest.", "The remaining notes are on the crystal's structure and ground state.", "The gap in r²SCAN is typically 20 to 30% too narrow, by our tests."], "structure": {"cell": {"a": 3.078, "c": 45.335}, "sites": [["Si", "1a", 0, 0, 0], ["Si", "1a", 0, 0, 0.1111], ["Si", "1a", 0, 0, 0.2223], ["Si", "1a", 0, 0, 0.3334], ["Si", "1a", 0, 0, 0.4445], ["Si", "1a", 0, 0, 0.5556], ["Si", "1a", 0, 0, 0.6668], ["Si", "1a", 0, 0, 0.7779], ["Si", "1b", "1/3", "2/3", 0.0556], ["Si", "1b", "1/3", "2/3", 0.2778], ["Si", "1b", "1/3", "2/3", 0.5001], ["Si", "1b", "1/3", "2/3", 0.7224], ["Si", "1b", "1/3", "2/3", 0.889], ["Si", "1c", "2/3", "1/3", 0.1667], ["Si", "1c", "2/3", "1/3", 0.389], ["Si", "1c", "2/3", "1/3", 0.6112], ["Si", "1c", "2/3", "1/3", 0.8334], ["Si", "1c", "2/3", "1/3", 0.9445], ["C", "1a", 0, 0, 0.0417], ["C", "1a", 0, 0, 0.1528], ["C", "1a", 0, 0, 0.2639], ["C", "1a", 0, 0, 0.375], ["C", "1a", 0, 0, 0.4862], ["C", "1a", 0, 0, 0.5973], ["C", "1a", 0, 0, 0.7084], ["C", "1a", 0, 0, 0.8196], ["C", "1b", "1/3", "2/3", 0.0974], ["C", "1b", "1/3", "2/3", 0.3196], ["C", "1b", "1/3", "2/3", 0.5419], ["C", "1b", "1/3", "2/3", 0.7641], ["C", "1b", "1/3", "2/3", 0.9308], ["C", "1c", "2/3", "1/3", 0.2085], ["C", "1c", "2/3", "1/3", 0.4308], ["C", "1c", "2/3", "1/3", 0.653], ["C", "1c", "2/3", "1/3", 0.8751], ["C", "1c", "2/3", "1/3", 0.9862]], "relaxed_in": "r²SCAN", "starting_structure": "a calculated one from the Materials Project"}, "values": {"has_imaginary_modes": false, "highest_frequency_cm-1": 978, "optical_frequencies_at_gamma_cm-1": [53, 53, 53, 53, 98, 98, 104, 104, 104, 104, 148, 148, 149, 149, 186, 186, 188, 188, 194, 194, 217, 217, 220, 220, 241, 241, 243, 243, 258, 258, 259, 259, 268, 268, 268, 268, 271, 271, 284, 285, 368, 370, 444, 447, 510, 513, 564, 565, 601, 601, 614, 769, 769, 770, 770, 770, 770, 772, 772, 772, 772, 774, 774, 776, 776, 778, 778, 783, 783, 787, 787, 787, 788, 788, 792, 792, 793, 793, 796, 796, 797, 797, 799, 799, 799, 799, 801, 801, 845, 852, 852, 870, 870, 892, 893, 913, 916, 934, 936, 950, 952, 962, 963, 969, 969], "highest_longitudinal_frequency_at_gamma_cm-1": 978, "frequencies_at_zone_boundary_cm-1": {"A": [27, 27, 27, 27, 49, 49, 79, 79, 79, 79, 127, 127, 127, 127, 146, 146, 168, 168, 170, 170, 201, 201, 206, 206, 230, 230, 232, 232, 240, 240, 250, 250, 252, 252, 264, 264, 264, 264, 271, 271, 271, 271, 327, 329, 406, 411, 478, 482, 539, 541, 585, 585, 610, 612, 769, 769, 770, 770, 771, 771, 771, 771, 773, 773, 774, 774, 776, 776, 778, 778, 784, 784, 787, 787, 790, 790, 790, 790, 794, 794, 795, 795, 798, 798, 798, 798, 800, 800, 801, 801, 846, 847, 860, 860, 881, 882, 903, 905, 922, 928, 942, 945, 956, 958, 966, 966, 971, 971], "M": [271, 277, 277, 291, 291, 296, 304, 305, 309, 310, 321, 324, 328, 329, 335, 337, 337, 346, 346, 359, 360, 369, 369, 375, 375, 376, 377, 378, 398, 401, 405, 407, 411, 418, 421, 427, 552, 555, 562, 564, 564, 566, 581, 583, 586, 591, 607, 608, 614, 615, 618, 625, 628, 630, 759, 762, 763, 763, 764, 764, 764, 764, 764, 764, 764, 764, 764, 765, 765, 768, 769, 770, 770, 770, 770, 771, 772, 772, 772, 773, 773, 774, 781, 782, 784, 787, 788, 791, 795, 797, 839, 840, 841, 842, 844, 845, 847, 847, 854, 855, 857, 857, 860, 860, 861, 862, 863, 864], "L": [273, 273, 283, 283, 297, 300, 300, 300, 312, 314, 319, 320, 330, 333, 337, 337, 337, 339, 353, 354, 365, 365, 372, 373, 376, 376, 376, 379, 399, 400, 403, 409, 411, 416, 424, 426, 554, 556, 557, 560, 572, 573, 574, 576, 590, 595, 605, 606, 614, 616, 622, 624, 626, 632, 760, 762, 763, 764, 764, 764, 764, 764, 764, 764, 764, 764, 764, 765, 765, 768, 769, 769, 770, 770, 770, 771, 771, 771, 772, 773, 773, 774, 781, 782, 784, 787, 788, 791, 795, 797, 838, 841, 841, 842, 844, 844, 847, 848, 854, 854, 858, 858, 859, 860, 861, 862, 863, 864]}, "dispersion_cm-1": {"(ζ, 0, 0)": {"ζ = 0": [0, 0, 0, 53, 53, 53, 53, 98, 98, 104, 104, 104, 104, 148, 148, 149, 149, 186, 186, 188, 188, 193, 194, 217, 217, 220, 220, 241, 241, "…", 962, 963, 969, 969, 978], "ζ = 1/4*": [210, 216, 217, 218, 224, 225, 235, 237, 242, 242, 264, 265, 268, 272, 286, "…", 931, 932, 937, 937, 939], "ζ = 1/2": [271, 277, 277, 291, 291, 296, 304, 305, 309, 310, 321, 324, 328, 329, 335, "…", 860, 861, 862, 863, 864]}, "(ζ, ζ, 0)": {"ζ = 0": [0, 0, 0, 53, 53, 53, 53, 98, 98, 104, 104, 104, 104, 148, 148, 149, 149, 186, 186, 188, 188, 193, 194, 217, 217, 220, 220, 241, 241, "…", 962, 963, 969, 969, 978], "ζ = 1/3": [320, 327, 337, 339, 351, 351, 357, 358, 360, 361, 361, 362, 364, 369, 380, 380, "…", 861, 861, 862, 862, 863, 863, 865, 865], "ζ = 1/2": [271, 277, 277, 291, 291, 296, 304, 305, 309, 310, 321, 324, 328, 329, 335, "…", 860, 861, 862, 863, 864]}, "(0, 0, ζ)": {"ζ = 0": [0, 0, 0, 53, 53, 53, 53, 98, 98, 104, 104, 104, 104, 148, 148, 149, 149, 186, 186, 188, 188, 193, 194, 217, 217, 220, 220, 241, 241, "…", 962, 963, 969, 969, 972], "ζ = 1/4*": [13, 13, 25, 40, 40, 66, 66, 74, 92, 92, 116, 116, 122, 138, 138, 159, 159, 170, 178, 178, 195, 195, 211, 211, 217, "…", 960, 965, 968, 970, 971], "ζ = 1/2": [27, 27, 27, 27, 49, 49, 79, 79, 79, 79, 127, 127, 127, 127, 146, 146, 168, 168, 170, 170, 201, 201, 206, 206, 230, 230, 232, 232, 240, 240, "…", 958, 966, 966, 971, 971]}}, "density_of_states": {"bin_width_cm-1": 50, "percent_of_modes": [0, 0, 0, 1, 2, 6, 9, 9, 6, 3, 5, 6, 1, 0, 1, 30, 3, 12, 3, 1]}, "mean_frequency_cm-1": 602, "mean_frequency_by_element_cm-1": {"Si": 469, "C": 736}, "debye_temperature_of_the_mean_frequency_K": 1156, "widest_gap_cm-1": 110, "branch_groups": [{"branches": 54, "range_cm-1": [0, 632], "kinetic_energy_percent": {"Si": 84, "C": 16}}, {"branches": 36, "range_cm-1": [742, 820], "kinetic_energy_percent": {"C": 82, "Si": 18}}, {"branches": 18, "range_cm-1": [838, 978], "kinetic_energy_percent": {"C": 87, "Si": 13}}], "zero_point_energy_meV_per_atom": 112.0, "vibrational_free_energy_meV_per_atom": {"50 K": 112, "100 K": 112, "200 K": 110, "298 K": 104, "600 K": 58, "1000 K": -51}, "vibrational_entropy_J_per_K_mol_atoms": {"50 K": 0.1, "100 K": 0.7, "200 K": 3.9, "298 K": 8.1, "600 K": 20.2, "1000 K": 31.6}, "isochoric_heat_capacity_J_per_K_mol_atoms": {"50 K": 0.2, "100 K": 2.1, "200 K": 8.0, "298 K": 13.2, "600 K": 20.7, "1000 K": 23.3}, "isochoric_specific_heat_at_298_K_J_per_g_K": 0.66, "mean_on_site_force_constant_N_per_m": {"Si": 420, "C": 406}, "rms_displacement_along_one_axis_at_298_K_Å": {"Si": 0.049, "C": 0.054}, "rms_displacement_along_one_axis_at_0_K_Å": {"Si": 0.039, "C": 0.047}, "rms_displacement_by_axis_at_298_K_Å": {"Si": {"c": 0.05, "perpendicular to c": 0.049}, "C": {"c": 0.054, "perpendicular to c": 0.054}}}, "measured": ["Measured on SiC (phase not stated): Debye temperature 1200 K (298 K).", "Measured on SiC (phase not stated): heat capacity 28 J/(mol K).", "Measured on SiC (α (hexagonal), P63mc): heat capacity 26.9 J/(mol K), or 13.4 J/(K·mol of atoms) (298 K).", "Measured on SiC (phase not stated): heat capacity 26.8 J/(mol K) (298 K).", "Measured on SiC (3-layer polytype, F-43m): highest zone-centre phonon 795 cm⁻¹ (Raman).", "Measured on SiC (3C (zinc blende), F-43m): highest zone-centre phonon 797.5 cm⁻¹ (292 K, FTIR reflectance).", "Measured on SiC (phase not stated): standard entropy 16.54 J/(mol K), or 8.27 J/(K·mol of atoms) (298 K).", "Measured on SiC (hexagonal, P63mc): standard entropy 16.5 J/(mol K) (298 K).", "Measured on SiC (phase not stated): standard entropy 16.6 J/(mol K) (298 K).", "Measured on SiC (β, F-43m): zone-centre LO phonon 970 cm⁻¹.", "Measured on SiC (3C, F-43m): zone-centre LO phonon 973.6 cm⁻¹ (6 K, Raman scattering).", "Measured on SiC (3C, F-43m): zone-centre LO phonon 972 cm⁻¹ (bulk value)."], "ground_state": {"method": "r²SCAN", "program": "dft", "energy_above_hull_meV_per_atom": 0, "magnetic_order": "none"}, "notes_on_the_results": {"notes": ["The zone's boundary is listed only where a wave doubles the cell. The softest mode there has 70% of its kinetic energy on Si and 30% on C, and moves the atoms mostly perpendicular to c."]}, "run_times": {"this_property": ["r²SCAN single point, 418 runs: from 16 s (36 atoms, 216 k-points) to 8.7 min (216 atoms, 36 k-points) on 16 vCPUs, summing to 16 h.", "r²SCAN DFPT permittivity and Born charges with their ground state (36 atoms, 64 k-points, further k-points of its own for the field's response): 35 s on 16 vCPUs (AMD EPYC).", "phonopy, phonon spectrum and thermal properties from given force constants (36 atoms): 10 s on 4 vCPUs (AMD EPYC).", "phonopy, phonon density of states from given force constants (36 atoms): 10 s on 4 vCPUs (Intel Xeon).", "phonopy, phonon dispersion from given force constants (36 atoms): 4 s on 4 vCPUs (Intel Xeon).", "Together these used 254 vCPU-hours."]}}